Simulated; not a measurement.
{"formula": "Cu3AuIn", "space_group": "Imma", "property": "orbital make-up of the electronic states", "method": {"name": "r²SCAN, with Löwdin's projections of the states", "program": "our DFT code", "known_error": "In our tests on 61 crystals, our DFT code and VASP agreed within 0.05 eV on a centre and 1 point on a share nine times in ten, but another choice of orbitals often changes a share by 10 to 60% of itself, and typically moves a centre by 0.1 eV, or by 0.3 for an early metal's d and 0.7 for a metal's p."}, "notes": ["Our DFT code projects the states on free atoms' orbitals, made orthogonal by Löwdin's method, and our own script averages over energy, so counts and shares are approximate.", "A shell's centre is the mean energy of the middle 80% of its filled states, over all its element's atoms, and its marks are the means around their 10% and 90% points. Its count includes its share of the bonds, so a formally empty shell has one too.", "Energies are from the Fermi level, and states are counted down to −12 eV, or −17 for In 5s and In 5p. A shell may have gaps between its marks, so its centre is a mean and needn't be a level. Weight in a distant band can pull a mark far out, and the centre too.", "Densities of states are of both spins, and are converged to about 5%, except beside narrow peaks and in dips. Those at the Fermi level are averaged over about 0.1 eV, so beside a steep edge they take in its tail.", "The rest of the states lies in shells that aren't named, such as most elements' outer s, or in no orbital, as between the atoms. Most metals' empty p shells aren't projected on, so their neighbours' counts and shares take in part of that weight.", "These states are calculated without spin–orbit coupling, which would split Au 5d and In 5p."], "structure": {"cell": {"a": 4.084, "b": 5.59, "c": 12.84}, "sites": [["Cu", "4a", 0, 0, 0], ["Cu", "8h", 0, 0.0176, 0.1966], ["Au", "4e", 0, 0.25, 0.3921], ["In", "4e", 0, 0.25, 0.6154]], "relaxed_in": "r²SCAN", "starting_structure": "a calculated one from the Alexandria database"}, "values": {"filled_shells": {"Cu 3d": {"electrons_per_atom": 9.8, "centre_eV": -2.97, "lower_mark_eV": -4.4, "upper_mark_eV": -2.1}, "Au 5d": {"electrons_per_atom": 9.7, "centre_eV": -5.25, "lower_mark_eV": -6.4, "upper_mark_eV": -2.8}, "In 5s": {"electrons_per_atom": 1.3, "centre_eV": -6.4, "lower_mark_eV": -9.3, "upper_mark_eV": -1.4}, "In 5p": {"electrons_per_atom": 2.7, "centre_eV": -3.86, "lower_mark_eV": -7.5, "upper_mark_eV": -0.6}}, "states_at_the_fermi_level_per_eV_per_atom": 0.26, "mean_states_per_eV_per_atom_in_ranges_from_the_fermi_level": {"−1.5 to 0 eV": 0.35, "−0.3 to 0 eV": 0.28, "0 to 0.3 eV": 0.27, "0 to 1.5 eV": 0.24}, "shares_at_the_fermi_level_percent": {"In 5p": 35, "Cu 3d": 19, "In 5s": 6, "Au 5d": 6, "the rest": 33}, "states_at_the_fermi_level_per_eV_per_atom_of_its_element": {"Cu 3d": 0.084, "Au 5d": 0.08, "In 5s": 0.08, "In 5p": 0.46}}, "ground_state": {"method": "r²SCAN", "program": "our DFT code", "energy_above_hull_meV_per_atom": 74, "magnetic_order": "none"}, "notes_on_the_results": {"notes": ["Within 1.5 eV of the Fermi level the density of states, per eV and atom and averaged over about 0.1 eV, is highest (0.41) at −1.05 eV. Within 1.5 eV of the Fermi level it is lowest (0.19) at the upper end of that range.", "The remaining notes are on the crystal's structure and ground state.", "The crystal's relaxation began in space group C2/m with 10 atoms in the primitive cell, and ended within 0.03 Å of the higher symmetry of space group Imma."]}, "run_times": {"this_property": ["Our DFT code, r²SCAN single point with density of states (10 atoms, 9×9×9 k-mesh, 17×17×17 k-mesh for the density of states): 95 s on 16 vCPUs (Intel Xeon)."]}}